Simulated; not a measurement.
{"title": "Ru dissolved in Ni₂Al₃", "series": ["Guests in Ni₂Al₃, on the Al site", "Guests in Ni₂Al₃, on the Ni site", "Ru in intermetallic compounds, on a host atom's site"], "method": "Plane-wave PAW DFT in our DFT code, in a neutral periodic cell of the ideal crystal, of fixed size, at 0 K, with no zero-point energy or spin–orbit coupling. The learned potential PET-MAD-S 1.6 proposed starting structures, and gives none of the values. r²SCAN relaxed them with quicker settings: a 2×2×2 k-mesh, a smearing of 0.2 eV, coarser grids, larger cores for a host's late metals, and plane waves that fade out around 390 eV. r²SCAN's energies are single points at those structures, on a 6×6×6 mesh (interpolated from a coarser one) with that cutoff at 510 eV and a search for lower electronic and magnetic states, and are extrapolated from a smearing of 0.1 eV to none. PBEsol, RPBE and optB86b-vdW gave single points on the coarse mesh, with spin only where r²SCAN has moments and with those structures stretched to each one's own lattice, and take r²SCAN's correction for the mesh.", "definitions": "A solution energy is that of putting one guest atom in the crystal, and is positive where that costs energy. The guest comes from hexagonal close-packed Ru. A removed host atom goes to a reservoir at either of two limits. Each is where the host meets that pure element (face-centred cubic Ni; face-centred cubic Al) or, if that comes first, where the other element's vacancies cost nothing. Each method has its own limits, which are named as in r²SCAN. These are outer bounds, which ignore antisites, the host's other compounds and any that the guest would form. A relaxation volume is by how much the defect would swell the crystal at a fixed shape (which the bulk modulus also assumes), from the cell's pressure. The strain energy is roughly what that swelling would take off the solution energy, and hasn't been taken off. A route's highest saddle includes the making of any vacancy, and so is its activation energy in equilibrium, along its easiest direction. Routes and sites that aren't listed aren't compared, and may be lower.", "known_errors": "These solution energies haven't been checked against measurements. In compounds, activation energies were on average 51% off the measured ones, and 9 of 10 were too high. That misses our mark for the values. In tests, a final mesh 1.6 times as dense moved 9 solution energies by 0.03 eV on average (0.9% of their size, and 0.06 eV at most). Cells of twice the size moved 15 solution energies by 0.05 eV on average (1.4% of their size, and 0.19 eV at most). VASP in our DFT code's place moved 9 solution energies by 0.01 eV on average (0.3% of their size, and 0.03 eV at most).", "doubts": ["Some of these results are doubtful; see the notes after them."], "host": {"name": "Ni₂Al₃", "structure": "Ni₂Al₃ type", "space_group": "P-3m1 (164)", "r²SCAN lattice constants, Å": [4.005, 4.005, 4.869], "r²SCAN bulk modulus, GPa": 145, "supercell": "90 sites, at least 11.96 Å from their images", "formation energy, eV per atom": {"r²SCAN": -0.64, "PBEsol": -0.62, "RPBE": -0.6, "optB86b-vdW": -0.62}, "r²SCAN mean Bader charges, e": {"Ni": -2.75, "Al": 1.83}, "r²SCAN chemical potentials, in eV from the pure elements'": {"Ni-rich": {"Ni": 0.0, "Al": -1.06}, "Al-rich": {"Ni": -1.6, "Al": 0.0}}}, "sites": {"on the Ni site": {"solution energy, eV": {"against pure Ni": {"r²SCAN": 0.5, "PBEsol": 0.65, "RPBE": 0.45, "optB86b-vdW": 0.57}, "Ni-rich": {"r²SCAN": 0.5, "PBEsol": 0.65, "RPBE": 0.45, "optB86b-vdW": 0.57}, "Al-rich": {"r²SCAN": -1.1, "PBEsol": -0.9, "RPBE": -1.03, "optB86b-vdW": -0.97}}, "agreement": "r²SCAN, PBEsol, RPBE and optB86b-vdW put its value against pure Ni from 0.45 to 0.65 eV, a spread of 40% of r²SCAN's value.", "in r²SCAN": {"guest's nearest atoms' distances, Å": {"Al": [2.45, 2.45, 2.45, 2.46, 2.47, 2.53, 2.53, 2.53], "Ni": [2.76, 2.76, 2.76]}, "guest's Bader charge, e": -4.14, "guest's Bader volume, Å³": 31.8, "guest's moment, μB": 0.0, "relaxation volume, Å³": 6.2, "those distances in the perfect crystal, Å": {"Al": [2.42, 2.42, 2.42, 2.42, 2.44, 2.52, 2.52, 2.52], "Ni": [2.72, 2.72, 2.72]}, "guest's distance from the site, Å": 0.01, "largest move of a host atom, Å": 0.04, "strain energy of the fixed cell, eV": 0.01, "atoms around the guest (x y z from it, Å)": "Al 2.03 1.17 -0.71; Al -2.03 1.17 -0.71; Al 0.00 -2.34 -0.71; Al 0.00 0.00 2.46; Al 0.00 0.00 -2.47; Al -2.01 -1.16 1.00; Al 0.00 2.32 1.00; Al 2.01 -1.16 1.00; Ni 2.03 -1.17 -1.46; Ni -2.03 -1.17 -1.46; Ni 0.00 2.34 -1.46"}}, "on the Al site": {"solution energy, eV": {"against pure Al": {"r²SCAN": 2.11, "PBEsol": 2.07, "RPBE": 1.89, "optB86b-vdW": 2.04}, "Ni-rich": {"r²SCAN": 1.05, "PBEsol": 1.03, "RPBE": 0.9, "optB86b-vdW": 1.01}, "Al-rich": {"r²SCAN": 2.11, "PBEsol": 2.07, "RPBE": 1.89, "optB86b-vdW": 2.04}}, "agreement": "r²SCAN, PBEsol, RPBE and optB86b-vdW put its value against pure Al from 1.89 to 2.11 eV, a spread of 10% of r²SCAN's value.", "in r²SCAN": {"guest's nearest atoms' distances, Å": {"Ni": [2.46, 2.52, 2.53, 2.53, 2.53], "Al": [2.64, 2.64, 2.64, 2.84, 2.84, 2.84]}, "guest's Bader charge, e": -1.0, "guest's Bader volume, Å³": 21.1, "guest's moment, μB": 0.0, "relaxation volume, Å³": 0.0, "those distances in the perfect crystal, Å": {"Ni": [2.42, 2.44, 2.52, 2.52, 2.52], "Al": [2.73, 2.73, 2.73, 2.88, 2.88, 2.88]}, "guest's distance from the site, Å": 0.03, "largest move of a host atom, Å": 0.08, "strain energy of the fixed cell, eV": 0.0, "atoms around the guest (x y z from it, Å)": "Ni 0.00 0.00 2.46; Ni 0.00 -2.30 -1.05; Ni 1.99 1.15 -1.05; Ni -1.99 1.15 -1.05; Ni 0.00 0.00 -2.53; Al 0.00 -2.24 1.39; Al 1.94 1.12 1.39; Al -1.94 1.12 1.39; Al -1.98 -1.14 -1.68; Al 0.00 2.29 -1.68; Al 1.98 -1.15 -1.68", "each Wyckoff site's energy over the lowest, with the quicker settings, eV": [["1a", 0.68], ["2d", 0.0]]}}}, "compared": {"Ni-rich": {"lowest of these sites": {"r²SCAN": "Ni site", "PBEsol": "Ni site", "RPBE": "Ni site", "optB86b-vdW": "Ni site"}, "each route's highest saddle over the guest on its lowest site, eV": {"by Ni vacancies": {"r²SCAN": 4.61, "PBEsol": 4.57, "RPBE": 4.31, "optB86b-vdW": 4.42}, "by Al vacancies": {"r²SCAN": 3.69, "PBEsol": 3.49, "RPBE": 3.17, "optB86b-vdW": 3.32}}, "lowest of these routes": {"r²SCAN": "by Al vacancies", "PBEsol": "by Al vacancies", "RPBE": "by Al vacancies", "optB86b-vdW": "by Al vacancies"}}, "Al-rich": {"lowest of these sites": {"r²SCAN": "Ni site", "PBEsol": "Ni site", "RPBE": "Ni site", "optB86b-vdW": "Ni site"}, "each route's highest saddle over the guest on its lowest site, eV": {"by Ni vacancies": {"r²SCAN": 3.01, "PBEsol": 3.01, "RPBE": 2.82, "optB86b-vdW": 2.88}, "by Al vacancies": {"r²SCAN": 7.42, "PBEsol": 7.11, "RPBE": 6.64, "optB86b-vdW": 6.92}}, "lowest of these routes": {"r²SCAN": "by Ni vacancies", "PBEsol": "by Ni vacancies", "RPBE": "by Ni vacancies", "optB86b-vdW": "by Ni vacancies"}}}, "notes_on_the_results": {"doubts": ["The route by Ni vacancies has doubts, which its own record lists.", "The route by Al vacancies has doubts, which its own record lists."]}, "run_times": ["r²SCAN relaxation of the perfect supercell, in our DFT code (90 atoms): 26 s on 16 vCPUs (AMD EPYC).", "r²SCAN single points at the full cutoff, on the fine mesh with a search for lower electronic states, and on the coarse mesh, in our DFT code, 3 runs (90 atoms): 25 to 30 s each on one H100.", "single points in PBEsol, RPBE, optB86b-vdW, in our DFT code, 3 runs (90 atoms): 9 to 17 s each on one H100.", "relaxations of a reference crystal or molecule in each functional, in our DFT code, 8 runs (1 to 5 atoms): 6 to 34 s each on 8 vCPUs (AMD EPYC, Intel Xeon).", "a search for single sites' forms with the learned potential PET-MAD-S 1.6, which only proposes structures, 2 runs (90 atoms): 73 to 104 s each on 4 vCPUs (Intel Xeon).", "r²SCAN relaxations of one site, in our DFT code, 2 runs (90 atoms): 85 to 212 s each on 8 vCPUs (AMD EPYC 9755)."]}